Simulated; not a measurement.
{"property": "capture of carriers at a defect's level", "host": "Hf₀.₅Zr₀.₅O₂ in hafnia's polar orthorhombic form, with Hf and Zr in alternate (001) planes", "formula": "HfZrO4", "space_group": "Pc", "defect": "C on a site of O next to Ti on a site of Hf", "symbol": "C_O–Ti_Hf", "level": "(+1/0)", "lies_on": "site 2 of O's 4 kinds (2 Hf and 1 Zr at a mean 2.11 Å in the crystal)", "series": ["Capture at the levels of C_O–Ti_Hf in Hf₀.₅Zr₀.₅O₂ in hafnia's polar orthorhombic form, with Hf and Zr in alternate (001) planes", "Capture at the (+1/0) level of C_O in Hf₀.₅Zr₀.₅O₂ in hafnia's polar orthorhombic form, with Hf and Zr in alternate (001) planes, alone and with a neighbouring defect", "Capture at the (+1/0) level of Ti_Hf in Hf₀.₅Zr₀.₅O₂ in hafnia's polar orthorhombic form, with Hf and Zr in alternate (001) planes, alone and with a neighbouring defect"], "method": "Every value is calculated by DFT, and not measured, in our plane-wave PAW DFT code. Each is under its method's name: the screened hybrid HSE06; DD-r²SCAN, which is r²SCAN with a share of 1/ε∞ = 0.205 of unscreened exact exchange; the middle-range hybrid HISS; or plain r²SCAN, whose gap is too narrow. The cell has 144 sites, on r²SCAN's lattice, with one mean-value k-point and smooth cutoffs centred on 510 eV (HSE06 and HISS) and 540 eV (DD-r²SCAN and r²SCAN). Each charge's start came from a search of many sites, shapes and spins in r²SCAN and HSE06, on an earlier build. HSE06 relaxed those starts. To find two states that a downhill path joins, one charge's structure is then given the other charge and relaxed. Each method relaxed both states at those spins, and followed each along the line through the minima, with closed shells kept unpolarised. Lower electronic states were searched for at both minima's structures, and not at the other points. The points take a looser SCF tolerance than the default, which moved a test's energy by under 0.2 meV. Where the carrier leaves its orbital on the defect, the difference of the two curves is extended as a straight line. Levels have Kumagai and Oba's correction (Phys. Rev. B 89, 195205), and count from that method's own band edges. The ions beyond the cell are added, as a second vibration that a point charge displaces, to the relaxation energies, Huang–Rhys factors, light, barriers and cross-sections. Cross-sections follow Alkauskas, Yan and Van de Walle (Phys. Rev. B 90, 075202), on each method's anharmonic curves. All take HSE06's electron–phonon coupling with the bands within 26 meV of the edge, uncorrected for the cell's charge, and a point charge's Sommerfeld factor at HSE06's harmonic mean mass. That analysis is by our own code. There is no spin–orbit coupling, dispersion term, vibrational entropy or narrowing of the gap by vibrations.", "lab_check": {"result": "This kind missed most of the marks that were set before it was compared with measurements. Only its levels passed. The figures are HSE06's, mostly for Si, Ge and GaN, and no gate oxide or silicon nitride was checked.", "levels": "Passed in HSE06 and DD-r²SCAN, and missed in the other two. 55 of 57 were found, and missed by 0.13 eV on average (10% of the gap), and by up to 0.67. DD-r²SCAN's missed by 0.13, HISS's by 0.18 and r²SCAN's by 0.28. Differences within a host missed by 0.14 eV, which is 90% of their mean size, though those over 0.2 eV had the right sign in 93% of pairs. The only three in oxides (Ga₂O₃ and ZnO) were all about 0.4 eV too shallow (34 to 71% of their depth). HSE06's gaps of GaN and AlN are 8% too narrow, and the other hybrids' 5 to 16% too wide. Oxides' gaps may be further off.", "relaxation_energies": "Missed. 20 were too large by 0.17 eV on average (53% of the measured mean), as an offset and not a factor, and the other hybrids' were larger still. In GaN about 0.07 eV of that comes from how the measured ones are defined. Changes within a host were good to 28%, and those over 0.1 eV had the right sign in 96% of pairs. Ten phonon energies were 37% too low, largely as they leave out the ions beyond the cell.", "light": "Missed. All 16 energies were too low, by 0.45 eV on average (17%; DD-r²SCAN's missed by 12% and HISS's by 11%) and by up to 1.3 in ZnO, though changes over 0.2 eV within a host all had the right sign. Ten widths in GaN were within 11% on average, but their order was unreliable.", "cross_sections": "Missed badly. 30 of 44 got a value. The 16 that release under three times their relaxation energy were off by a median factor of 10, and by up to 10⁵. The other 14 were off by a median factor of about 6,000, and by up to 10¹⁰ or more, nearly all too low, as were all 7 at attractive centres.", "barriers": "Missed. The cross-sections' own had a value for only 11, which missed by 0.02 eV on average, or as much as their size. Of the 16 classical barriers on the curves, 8 were under 0.1 eV, and the rest were 0.12 to 2.3 eV. So a high barrier or a small cross-section here doesn't show that the real capture is slow."}, "known_error": "A random sample, of 69 levels of 25 defects, was repeated in HSE06 in a cell about twice as large, at one k-point. In gaps over 2 eV the levels moved by 0.3% of the gap on average, the relaxation energies by 1.5% of their mean and the barriers by 5% of theirs. In narrower gaps those were 1.3%, 7% and 27%, the last mostly in a few cases. Cross-sections typically moved under twofold, but at worst by over 10⁵ (in Ge). By the later, fuller set of those repeats, about one in nine distances between the minima, and one in seven Huang–Rhys factors, moved by 10% or more. Searching 26 crossings in all coordinates changed their barriers by about 20% of their mean, and lowered 5 by over 0.1 eV. In a small cell, VASP's HSE06 repeated 172 sums of the two relaxation energies to 0.3% of their mean in the wider gaps, and to 0.5% in the narrower. In one more it ended in another electronic state, and was 55% higher. A barrier that rests on an extended curve is rough. Searching 61 defects again, with three times the random moves, found a lower state at 7 of their 183 stable charges (4%).", "definitions": "Q is the mass-weighted distance along the straight line from the higher charge's minimum (x = 0) to the lower's (x = 1). A charge's relaxation energy is its energy at the other's structure above its own minimum. Its phonon energy is from the cell's curvature along Q about that minimum, and its Huang–Rhys factor counts the phonons in its relaxation. A barrier on the curves is the least classical energy at which the two states meet, with the carrier at its band's edge. Tunnelling or a crossing off the line can make a real activation energy far lower, and a repulsive centre's field adds to it. Marcus's is (released − λ)²/4λ, for the mean relaxation energy λ, where the two are within twofold. A capture is inverted if it releases more than the final charge's relaxation energy. Light's energies are vertical ones, between the level and that band's edge. They're given where they lie in the gap and both charges keep the carrier on the defect, and don't show that it glows. A width is at half height, for a Gaussian. It takes one vibration along the line for all those in the cell, and so is narrower than they would give wherever soft and stiff ones both take part. A cross-section is for direct capture by many phonons alone, into one final structure, and is the coefficient over √(3kT/m), with the density-of-states mass. It leaves out capture through excited or hydrogen-like states, other vibrations, Auger capture and light, so a real one can be far larger. The carrier is taken to be in its band, though many oxides trap holes by themselves. A host's atom between the sites, with an empty site beside it, has sometimes just swung aside by about 1 Å, with its bonds whole. A small v is a vacancy.", "notes_with_values_in_HSE06_unless_they_name_another_method": ["In this host HSE06 traps a hole with no defect, about 0.35 eV from its band's edge. So a defect binds one only by as much as its level is deeper than that."], "band_gap_eV": {"HSE06": 5.62, "DD-r²SCAN": 6.33, "HISS": 6.49, "r²SCAN": 4.47}, "level_above_valence_band_eV": {"HSE06": 3.22, "DD-r²SCAN": 3.65, "HISS": 3.9, "r²SCAN": 2.44}, "distance_between_the_minima_u½Å": {"HSE06": 2.68, "DD-r²SCAN": 2.62, "HISS": 2.55, "r²SCAN": 2.66}, "longest_move_of_an_atom_Å": {"HSE06": 0.17, "DD-r²SCAN": 0.17, "HISS": 0.16, "r²SCAN": 0.17}, "part_of_each_relaxation_energy_from_ions_beyond_the_cell_eV": 0.29, "states": [{"charge": 1, "net_spin_μB": 1, "structure_in_HSE06": "One C lies 0.59 Å from a 3-fold site of O, with 1 O at 1.37 Å, 1 Ti at 2.02 Å, 1 Hf at 2.29 Å and 2 Zr at 2.59 to 2.94 Å. One Ti lies 0.37 Å from a 7-fold site of Hf, with 6 O at 1.95 to 2.33 Å and 1 C at 2.02 Å. Those two atoms are 2.02 Å apart. Of the host's other atoms, these have drawn apart: Hf–O from 2.14 to 3.06 Å.", "relaxation_energy_eV": {"HSE06": 1.18, "DD-r²SCAN": 1.21, "HISS": 1.25, "r²SCAN": 1.11}, "phonon_energy_meV": {"HSE06": 32, "DD-r²SCAN": 34, "HISS": 35, "r²SCAN": 31}, "Huang_Rhys_factor": {"HSE06": 31.0, "DD-r²SCAN": 31.0, "HISS": 31.0, "r²SCAN": 30.0}}, {"charge": 0, "net_spin_μB": 0, "structure_in_HSE06": "One C lies 0.57 Å from a 3-fold site of O, with 1 O at 1.49 Å, 1 Ti at 1.97 Å, 1 Hf at 2.25 Å and 2 Zr at 2.32 to 2.78 Å. One Ti lies 0.31 Å from a 7-fold site of Hf, with 6 O at 1.96 to 2.36 Å and 1 C at 1.97 Å. Those two atoms are 1.97 Å apart. Of the host's other atoms, these have drawn apart: Hf–O from 2.14 to 2.87 Å.", "relaxation_energy_eV": {"HSE06": 1.1, "DD-r²SCAN": 1.12, "HISS": 1.17, "r²SCAN": 1.03}, "phonon_energy_meV": {"HSE06": 32, "DD-r²SCAN": 34, "HISS": 35, "r²SCAN": 31}, "Huang_Rhys_factor": {"HSE06": 29.0, "DD-r²SCAN": 28.0, "HISS": 29.0, "r²SCAN": 27.0}}], "electron_capture": {"reaction": "C_O–Ti_Hf(+1) + e⁻ → C_O–Ti_Hf(0)", "centre": "attractive", "energy_released_eV": {"HSE06": 2.4, "DD-r²SCAN": 2.68, "HISS": 2.59, "r²SCAN": 2.03}, "Marcus's_barrier_eV": {"HSE06": 0.35, "DD-r²SCAN": 0.49, "HISS": 0.39, "r²SCAN": 0.22}, "emitted_light_eV": {"HSE06": 1.3, "DD-r²SCAN": 1.56, "HISS": 1.42, "r²SCAN": 1.0}, "its_width_at_0_K_eV": {"HSE06": 0.5, "DD-r²SCAN": 0.51, "HISS": 0.53, "r²SCAN": 0.48}, "absorbed_light_that_frees_the_carrier_eV": {"HSE06": 3.58, "DD-r²SCAN": 3.89, "HISS": 3.84, "r²SCAN": 3.14}, "doubts_on_the_cross_section": "An attractive centre often captures much faster through its hydrogen-like states.", "direct_multiphonon_cross_section_at_300_K_cm²": {"HSE06": 7.7e-19, "DD-r²SCAN": 1.6e-20, "HISS": 2.4e-19, "r²SCAN": 2.6e-17}, "its_range_among_the_hybrids_in_decades": 1.7, "in_HSE06": {"coupling_eV_per_u½Å": 0.011, "coupling_taken_at": "C_O–Ti_Hf(0)", "Sommerfeld_factor_at_300_K": 9.2, "coefficient_at_300_K_cm³_per_s": 6.7e-12, "cross_section_cm²": {"150 K": 2.8e-19, "450 K": 2.8e-18}, "its_activation_energy_near_300_K_eV": 0.07}}, "hole_capture": {"reaction": "C_O–Ti_Hf(0) + h⁺ → C_O–Ti_Hf(+1)", "centre": "neutral", "energy_released_eV": {"HSE06": 3.22, "DD-r²SCAN": 3.65, "HISS": 3.9, "r²SCAN": 2.44}, "Marcus's_barrier_eV": {"HSE06": 0.95, "DD-r²SCAN": 1.33, "HISS": 1.5, "r²SCAN": 0.44}, "emitted_light_eV": {"HSE06": 2.04, "DD-r²SCAN": 2.44, "HISS": 2.65, "r²SCAN": 1.33}, "its_width_at_0_K_eV": {"HSE06": 0.54, "DD-r²SCAN": 0.55, "HISS": 0.57, "r²SCAN": 0.52}, "absorbed_light_that_frees_the_carrier_eV": {"HSE06": 4.32, "DD-r²SCAN": 4.77, "HISS": 5.07, "r²SCAN": 3.46}, "doubts_on_the_cross_section": "With the coupling at C_O–Ti_Hf(0) instead, HSE06 gives 1.9e-24 cm².", "direct_multiphonon_cross_section_at_300_K_cm²": {"HSE06": 2.2e-23, "DD-r²SCAN": "under 1e-24", "HISS": "under 1e-24", "r²SCAN": 6.7e-19}, "in_HSE06": {"coupling_eV_per_u½Å": 0.021, "coupling_taken_at": "C_O–Ti_Hf(+1)", "Sommerfeld_factor_at_300_K": 1.0, "coefficient_at_300_K_cm³_per_s": 1.6e-16, "cross_section_cm²": {"150 K": 1.1e-24, "450 K": 4.8e-22}, "its_activation_energy_near_300_K_eV": 0.17}}, "agreement_between_methods": {"the_level_lies": {"in the gap's upper half": "HSE06, DD-r²SCAN, HISS and r²SCAN"}, "the_lower_barrier_on_the_curves_is": {"the electron's": "HSE06, DD-r²SCAN, HISS and r²SCAN"}, "the_electron's_capture_is": {"inverted": "HSE06, DD-r²SCAN, HISS and r²SCAN"}, "the_hole's_capture_is": {"inverted": "HSE06, DD-r²SCAN, HISS and r²SCAN"}, "range_of_λ_among_the_hybrids_as_percent_of_its_mean": 6}, "atoms_in_HSE06": {"orbital_that_takes_the_carrier": "By Löwdin's projections at x = 0.5 and one k-point, which can make like atoms differ, it has 45% on C1 (mostly p), 13% on O1 (mostly p), 12% on Zr1 (mostly d) and 9% on Hf1 (mostly d), and 1% on the half of the atoms that is furthest from the defect.", "bonds_and_near_distances_that_change_most_Å_from_+1_to_0": ["Zr1–C1 2.587 → 2.318", "Zr1–O8 2.236 → 2.478", "Hf2–O1 3.058 → 2.871", "Zr2–C1 2.937 → 2.777", "O1–C1 1.368 → 1.495", "Zr2–O1 2.269 → 2.181"], "columns": "atom | place at x = 0, in Å from the defect's middle | move to x = 1, in Å | moments at x = 0 and 1, in μB | Bader charges likewise", "nearest_atoms": ["C1 | 0.58 -0.77 -0.31 | 0.01 -0.02 -0.14 | 0.47 0.00 | -0.36 -0.87", "Ti1 | -0.58 0.77 0.31 | 0.07 -0.07 -0.05 | -0.02 0.00 | 2.22 2.22", "O1 | -0.75 -1.03 -0.49 | -0.12 -0.09 0.03 | 0.17 0.00 | -1.25 -1.21", "O2 | 0.46 1.79 -0.99 | 0.01 0.07 0.02 | 0.02 0.00 | -1.34 -1.35", "O5 | -2.15 1.38 -0.96 | 0.02 0.00 -0.03 | 0.00 0.00 | -1.37 -1.37", "Hf1 | 2.07 -2.40 0.28 | -0.05 0.04 0.00 | 0.09 0.00 | 2.70 2.68", "O6 | -0.14 -0.51 2.22 | 0.00 0.00 0.04 | 0.03 0.00 | -1.32 -1.32", "Zr1 | 1.70 0.42 -2.32 | -0.12 -0.08 0.10 | 0.12 0.00 | 2.69 2.63", "O7 | 0.45 -3.36 -1.02 | -0.02 -0.05 0.01 | 0.00 0.00 | -1.38 -1.38", "Zr2 | -0.84 -2.33 -2.35 | 0.01 0.03 0.06 | 0.02 0.00 | 2.73 2.72", "Hf2 | -3.36 -2.37 0.37 | 0.04 0.01 -0.01 | 0.00 0.00 | 2.76 2.76", "O8 | 3.29 1.40 -3.55 | 0.04 0.05 -0.03 | 0.01 0.00 | -1.38 -1.38"]}, "curves_in_HSE06": {"columns": "x | Q in u½Å | the cell's energy in eV above its own minimum, of C_O–Ti_Hf(+1) | of C_O–Ti_Hf(0). Brackets mark a point that the curve leaves out, as one charge's electrons are changing their state there or before it, and a dash one that wasn't obtained.", "points": ["-1.61 | -4.33 | 2.625 | (5.076)", "-1.21 | -3.24 | 1.417 | 3.688", "-0.81 | -2.16 | 0.611 | 2.511", "-0.40 | -1.06 | 0.144 | 1.538", "0.00 | 0.00 | 0.000 | 0.813", "0.25 | 0.67 | 0.056 | 0.468", "0.50 | 1.34 | 0.223 | 0.213", "0.75 | 2.01 | 0.502 | 0.055", "1.00 | 2.68 | 0.895 | 0.000", "1.40 | 3.76 | 1.777 | 0.154", "1.78 | 4.79 | 2.928 | 0.621", "2.15 | 5.78 | 4.359 | 1.424", "2.52 | 6.77 | (5.858) | 2.627"]}, "host_crystal": {"primitive_cell_Å": ["0.0000 5.0511 0.0000", "-0.0077 0.0000 5.0781", "5.2654 0.0000 -0.0080"], "supercell_matrix": [[-2, 1, -1], [1, -2, -1], [-1, -2, 1]], "nearest_image_Å": 12.5, "means_over_directions_in_r²SCAN": {"optical_permittivity": 4.88, "static_permittivity": 23.6, "mean_longitudinal_optical_phonon_meV": 83}, "masses_of_one_band_and_valley_in_HSE06": {"electron": {"density_of_states": 1.8, "harmonic_mean": 1.8}, "hole": {"density_of_states": 2.5, "harmonic_mean": 1.7}}}, "notes_on_the_results": {"notes_with_values_in_HSE06_unless_they_name_another_method": ["C_O–Ti_Hf(+1) is never the lowest charge (a negative U), by at least 0.25 eV: +2 and -2 are equal at 3.31 eV from the valence band's edge, though their lowest states and its own aren't all on one kind of site.", "C_O–Ti_Hf(0) is never the lowest charge (a negative U), by at least 0.16 eV: +2 and -2 are equal at 3.31 eV from the valence band's edge, though their lowest states and its own aren't all on one kind of site."]}, "run_times": ["HSE06 relaxation and search for lower electronic states in our DFT code, 3 runs (144 atoms): 30 to 35 s each on one H100.", "HSE06 in our DFT code: both charges' relaxations, the points of both curves, and the searches for lower electronic states (144 atoms): 234 s on one H100.", "HSE06 relaxation of the perfect supercell, and band edges in the primitive cell, in our DFT code (144 atoms): 24 s on one H200.", "HSE06 electron–phonon couplings with the band edges in our DFT code (144 atoms): 150 s on one H100.", "DD-r²SCAN in our DFT code: both charges' relaxations, the points of both curves, and the searches for lower electronic states (144 atoms): 317 s on one H100.", "DD-r²SCAN relaxation of the perfect supercell, and band edges in the primitive cell, in our DFT code (144 atoms): 24 s on one H200.", "HISS in our DFT code: both charges' relaxations, the points of both curves, and the searches for lower electronic states (144 atoms): 311 s on one H100.", "HISS relaxation of the perfect supercell, and band edges in the primitive cell, in our DFT code (144 atoms): 34 s on one H200.", "r²SCAN in our DFT code: both charges' relaxations, the points of both curves, and the searches for lower electronic states (144 atoms): 957 s on 32 vCPUs (Intel Xeon 6975P-C).", "r²SCAN relaxation of the perfect supercell, and band edges in the primitive cell, in our DFT code (144 atoms): 17 s on 32 vCPUs (AMD EPYC)."]}